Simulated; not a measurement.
{"formula": "Ca2BiSb2", "space_group": "P4/mbm", "property": "plasma frequency and Fermi velocity", "method": {"name": "r²SCAN+rVV10", "program": "The DFT code and BoltzTraP2 26.3.1", "known_error": "In our tests on 28 metals, its plasma frequencies missed the measured ones by 13% in the median and were mostly too high, most of all in the magnets Fe and FeSn, at 1.7 and 2.6 times the measured."}, "notes": ["BoltzTraP2 interpolated the bands from 3102 irreducible k-points. The sums over the Fermi surface are at 300 K, without spin–orbit coupling. The plasma frequency is Drude's, unscreened. All electrons are taken to have one mean free path λ, which isn't calculated. Correlations that make electrons heavier are left out."], "caution": "The crystal's structure or ground state is in some doubt; see the notes after the results.", "values": {"plasma_frequency_eV": 3.07, "rms_fermi_velocity_1e5_m_per_s": 4.25, "resistivity_times_mean_free_path_1e-16_ohm_m2": 27.2, "lowest_plasma_frequency_eV": 2.56, "highest_plasma_frequency_eV": 3.89, "resistivity_times_mean_free_path_along_best_axis_1e-16_ohm_m2": 23.7, "resistivity_times_mean_free_path_along_worst_axis_1e-16_ohm_m2": 29.4}, "structure": {"cell": {"a": 8.425, "c": 4.245}, "sites": [["Ca", "4g", 0.1486, 0.6486, 0], ["Bi", "2b", 0, 0, 0.5], ["Sb", "4h", 0.3448, 0.8448, 0.5]], "relaxed_in": "r²SCAN+rVV10", "starting_structure": "a calculated one from the Alexandria database"}, "ground_state": {"method": "r²SCAN+rVV10", "program": "dft", "energy_above_hull_meV_per_atom": 82, "magnetic_order": "none"}, "notes_on_the_results": {"notes": ["The plasma frequency is 2.56 eV in the ab plane and 3.89 along c, with a root mean square of 3.07. On their own k-mesh, these sums have 0.60 states per eV and atom at the Fermi level.", "The resistivity times λ is 29.4 × 10⁻¹⁶ Ω m² in the ab plane and 23.7 along c, with a harmonic mean of 27.2.", "The remaining notes are on the crystal's structure and ground state.", "Another structure of this formula, one built by analogy with a form of Ba₂BiSb₂, in space group Immm, lies 39 meV per atom below the crystal."]}, "run_times": {"this_property": ["r²SCAN+rVV10 single point with band energies, 12 runs (10 atoms, 160 k-points): from 11 s (bands at 40 k-points) to 75 s (bands at 1,551 k-points) on 16 vCPUs, summing to 6.5 min.", "BoltzTraP2, band interpolation and Boltzmann transport, 6 runs (10 atoms, 6 bands): from 3 s (40 irreducible k-points) to 77 s (3,102 irreducible k-points) on 4 vCPUs (AMD EPYC), summing to 1.8 min.", "Together these used 1.8 vCPU-hours."]}}